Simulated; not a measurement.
{"material": "amorphous Al₀.₉Be₀.₁O₀.₈₈N₀.₃₈ on GaN", "family": "amorphous insulators on GaN and silicon carbide", "design": {"channel": "GaN", "host": "Al", "guest": "Be", "share": 0.1, "nitrogen": 0.3}, "what": "one periodic stack of amorphous Al₀.₉Be₀.₁O₀.₈₈N₀.₃₈ and GaN(0001), with two interfaces", "formula": "Al56Be6Ga120H18N146O60", "method": "Quenched from the melt with the learned potential PET-MAD, and partly relaxed in r²SCAN with the channel's inner planes held. The barriers use this stack's line-up, HSE06 edges for the channel, and dielectric-dependent PBE0 edges for the vibrating glass. The channel is two mirrored halves, whose backs are capped with hydrogen and face each other across a gap.", "check_against_measurements": {"summary": "Barriers for holes were compared with 18 photoemission values from three groups, mostly of simple oxides on GaN. A change of insulator within one group's values was 0.63 eV off, against 1.03 eV for predicting no change, but among the metal oxides alone it was hardly better than predicting no change. Barriers for electrons failed the same check (1.6 eV off, no better than no change), and oxynitrides, the interface's own dipole and the other properties are unchecked.", "properties": {"barrier for holes": {"bar": "missed, with an error in a change of 0.63 eV, where 0.5 was allowed and predicting no change gives 1.03", "least_change_taken_as_resolved": "0.65 eV"}}, "failed": {"barrier for electrons": "an error in a change of 1.63 eV, against a bar of 0.50 and 1.60 for predicting no change"}}, "known_limit": "Against 12 measured cases on GaN and SiC, ten of this method's conduction edges were within about 0.8 eV, as often high as low. MgO's was about 3 eV too low, and that of an oxide of Al and Ti 1.5 eV too high. So a change in the barrier for electrons between insulators was no better than predicting none.", "caveats": ["By our own rule, a cell is partly crystallised if its cations' strongest Bragg peak is over half a perfect crystal's. Glassy ones have 0.15 to 0.4 of it, and some lie between.", "The hybrid's gaps of these glasses can miss those of real films by about 2 eV either way. Silica's is 9.9 eV against a measured 8.9 (Afanas'ev and Stesmans, 2000), and MgO's barriers on GaN are 2.3 eV for holes and 0.1 for electrons, against a measured 1.2 and 2.8 (Supardan and colleagues, 2019)."], "against_photoemission": "This very pair wasn't compared. In the check's Al₂O₃ on GaN, the insulator's conduction edge over the channel's valence edge is 0.13 eV above the median of 3 series of measurements (whose values span 0.8 eV), and the barrier for holes is within 0.1 eV of the median of 2 series of measurements (whose values span 0.8 eV). Nitrogen moves the valence edge, and this design may miss by another amount.", "quench_ps": 13.8, "partly_crystallised": false, "strongest_bragg_peak_of_the_cations": 0.202, "barriers_ev": {"electrons": 1.918, "holes": 0.615}, "r2scan_gap_at_one_k_point_ev": 0.774, "largest_force_left_ev_angstrom": 0.135, "structure_from_learned_potential": {"lattice_angstrom": [[9.567, 5.524, 0.0], [-9.567, 5.524, 0.0], [0.0, 0.0, 46.984]], "sites_fractional": [["Ga", 0.0043, 0.5065, 0.5968], ["Ga", 0.1674, 0.8364, 0.6012], ["Ga", 0.9982, 1.0, 0.5947], ["Ga", 0.1624, 0.3333, 0.5964], ["Ga", 0.3395, 0.6721, 0.5965], ["Ga", 0.328, 0.1647, 0.5961], ["Ga", 0.4969, 0.4901, 0.5997], ["Ga", 0.6686, 0.8349, 0.5964], ["Ga", 0.5127, 0.0037, 0.6012], ["Ga", 0.6616, 0.3245, 0.5993], ["Ga", 0.8303, 0.6643, 0.5958], ["Ga", 0.8382, 0.1726, 0.5918], ["N", 0.1729, 0.6757, 0.584], ["N", 0.3374, 0.9984, 0.5872], ["N", 0.1635, 0.1668, 0.5825], ["N", 0.3349, 0.4998, 0.5854], ["N", 0.5045, 0.8371, 0.5837], ["N", 0.4971, 0.3299, 0.5835], ["N", 0.6613, 0.6616, 0.5847], ["N", 0.8332, 0.9993, 0.5822], ["N", 0.665, 0.164, 0.582], ["N", 0.8296, 0.4964, 0.5845], ["N", 0.0017, 0.8326, 0.584], ["N", 0.0065, 0.3435, 0.5812], ["Ga", 0.1675, 0.6684, 0.5423], ["Ga", 0.3344, 0.9987, 0.5434], ["Ga", 0.1666, 0.1672, 0.5412], ["Ga", 0.3341, 0.5, 0.5426], ["Ga", 0.5008, 0.835, 0.5421], ["Ga", 0.5004, 0.3334, 0.5422], ["Ga", 0.6652, 0.6652, 0.5422], ["Ga", 0.833, 0.9994, 0.5409], ["Ga", 0.6647, 0.166, 0.5415], ["Ga", 0.8323, 0.4982, 0.5424], ["Ga", 0.0012, 0.833, 0.5419], ["Ga", 0.0017, 0.3356, 0.5406], ["N", 0.0, 0.5, 0.5283], ["N", 0.1667, 0.8333, 0.5283], ["N", 0.0, 0.0, 0.5283], ["N", 0.1667, 0.3333, 0.5283], ["N", 0.3333, 0.6667, 0.5283], ["N", 0.3333, 0.1667, 0.5283], ["N", 0.5, 0.5, 0.5283], ["N", 0.6667, 0.8333, 0.5283], ["N", 0.5, 0.0, 0.5283], ["N", 0.6667, 0.3333, 0.5283], ["N", 0.8333, 0.6667, 0.5283], ["N", 0.8333, 0.1667, 0.5283], ["Ga", 0.0, 0.5, 0.4866], ["Ga", 0.1667, 0.8333, 0.4866], ["Ga", 0.0, 0.0, 0.4866], ["Ga", 0.1667, 0.3333, 0.4866], ["Ga", 0.3333, 0.6667, 0.4866], ["Ga", 0.3333, 0.1667, 0.4866], ["Ga", 0.5, 0.5, 0.4866], ["Ga", 0.6667, 0.8333, 0.4866], ["Ga", 0.5, 0.0, 0.4866], ["Ga", 0.6667, 0.3333, 0.4866], ["Ga", 0.8333, 0.6667, 0.4866], ["Ga", 0.8333, 0.1667, 0.4866], ["N", 0.1667, 0.6667, 0.473], ["N", 0.3333, 1.0, 0.473], ["N", 0.1667, 0.1667, 0.473], ["N", 0.3333, 0.5, 0.473], ["N", 0.5, 0.8333, 0.473], ["N", 0.5, 0.3333, 0.473], ["N", 0.6667, 0.6667, 0.473], ["N", 0.8333, 1.0, 0.473], ["N", 0.6667, 0.1667, 0.473], ["N", 0.8333, 0.5, 0.473], ["N", 0.0, 0.8333, 0.473], ["N", 1.0, 0.3333, 0.473], ["Ga", 0.1667, 0.6667, 0.4313], ["Ga", 0.3333, 1.0, 0.4313], ["Ga", 0.1667, 0.1667, 0.4313], ["Ga", 0.3333, 0.5, 0.4313], ["Ga", 0.5, 0.8333, 0.4313], ["Ga", 0.5, 0.3333, 0.4313], ["Ga", 0.6667, 0.6667, 0.4313], ["Ga", 0.8333, 1.0, 0.4313], ["Ga", 0.6667, 0.1667, 0.4313], ["Ga", 0.8333, 0.5, 0.4313], ["Ga", 0.0, 0.8333, 0.4313], ["Ga", 1.0, 0.3333, 0.4313], ["N", 0.0, 0.5, 0.4177], ["N", 0.1667, 0.8333, 0.4177], ["N", 0.0, 0.0, 0.4177], ["N", 0.1667, 0.3333, 0.4177], ["N", 0.3333, 0.6667, 0.4177], ["N", 0.3333, 0.1667, 0.4177], ["N", 0.5, 0.5, 0.4177], ["N", 0.6667, 0.8333, 0.4177], ["N", 0.5, 0.0, 0.4177], ["N", 0.6667, 0.3333, 0.4177], ["N", 0.8333, 0.6667, 0.4177], ["N", 0.8333, 0.1667, 0.4177], ["Ga", 0.0, 0.5, 0.3761], ["Ga", 0.1667, 0.8333, 0.3761], ["Ga", 0.0, 0.0, 0.3761], ["Ga", 0.1667, 0.3333, 0.3761], ["Ga", 0.3333, 0.6667, 0.3761], ["Ga", 0.3333, 0.1667, 0.3761], ["Ga", 0.5, 0.5, 0.3761], ["Ga", 0.6667, 0.8333, 0.3761], ["Ga", 0.5, 0.0, 0.3761], ["Ga", 0.6667, 0.3333, 0.3761], ["Ga", 0.8333, 0.6667, 0.3761], ["Ga", 0.8333, 0.1667, 0.3761], ["N", 0.1667, 0.6667, 0.3624], ["N", 0.3333, 1.0, 0.3624], ["N", 0.1667, 0.1667, 0.3624], ["N", 0.3333, 0.5, 0.3624], ["N", 0.5, 0.8333, 0.3624], ["N", 0.5, 0.3333, 0.3624], ["N", 0.6667, 0.6667, 0.3624], ["N", 0.8333, 1.0, 0.3624], ["N", 0.6667, 0.1667, 0.3624], ["N", 0.8333, 0.5, 0.3624], ["N", 0.0, 0.8333, 0.3624], ["N", 1.0, 0.3333, 0.3624], ["H", 0.3333, 1.0, 0.3407], ["H", 0.1667, 0.1667, 0.3407], ["H", 0.3333, 0.5, 0.3407], ["H", 0.5, 0.8333, 0.3407], ["H", 0.6667, 0.6667, 0.3407], ["H", 0.6667, 0.1667, 0.3407], ["H", 0.8333, 0.5, 0.3407], ["H", 0.0, 0.8333, 0.3407], ["H", 1.0, 0.3333, 0.3407], ["Ga", 0.0129, 0.5117, 0.0012], ["Ga", 0.1801, 0.8521, 0.9998], ["Ga", 0.9975, 0.0048, 0.0018], ["Ga", 0.1657, 0.3419, 0.0072], ["Ga", 0.3378, 0.6642, 0.9928], ["Ga", 0.3444, 0.1996, 0.9985], ["Ga", 0.4899, 0.494, 0.9977], ["Ga", 0.6625, 0.8388, 0.9963], ["Ga", 0.502, 0.0079, 0.0015], ["Ga", 0.6711, 0.3376, 0.0024], ["Ga", 0.8404, 0.6703, 0.0027], ["Ga", 0.8391, 0.1758, 0.9997], ["N", 0.1812, 0.684, 0.0119], ["N", 0.3404, 0.0219, 0.0129], ["N", 0.1658, 0.172, 0.0133], ["N", 0.3336, 0.5062, 0.0144], ["N", 0.4976, 0.8355, 0.0117], ["N", 0.5127, 0.3451, 0.0163], ["N", 0.6653, 0.6693, 0.0097], ["N", 0.8297, 0.0027, 0.0129], ["N", 0.672, 0.1708, 0.0143], ["N", 0.8405, 0.5023, 0.0144], ["N", 0.0079, 0.844, 0.0144], ["N", 0.9983, 0.3364, 0.0163], ["Ga", 0.1707, 0.67, 0.0541], ["Ga", 0.3345, 0.0033, 0.0548], ["Ga", 0.1672, 0.166, 0.0559], ["Ga", 0.3355, 0.5033, 0.0558], ["Ga", 0.499, 0.8323, 0.0538], ["Ga", 0.5012, 0.3343, 0.0563], ["Ga", 0.6653, 0.6668, 0.0539], ["Ga", 0.8315, 0.9998, 0.0549], ["Ga", 0.6674, 0.167, 0.0556], ["Ga", 0.8342, 0.4995, 0.0558], ["Ga", 0.002, 0.8348, 0.0558], ["Ga", 0.9981, 0.333, 0.057], ["N", 0.0, 0.5, 0.0689], ["N", 0.1667, 0.8333, 0.0689], ["N", 0.0, 0.0, 0.0689], ["N", 0.1667, 0.3333, 0.0689], ["N", 0.3333, 0.6667, 0.0689], ["N", 0.3333, 0.1667, 0.0689], ["N", 0.5, 0.5, 0.0689], ["N", 0.6667, 0.8333, 0.0689], ["N", 0.5, 0.0, 0.0689], ["N", 0.6667, 0.3333, 0.0689], ["N", 0.8333, 0.6667, 0.0689], ["N", 0.8333, 0.1667, 0.0689], ["Ga", 0.0, 0.5, 0.1106], ["Ga", 0.1667, 0.8333, 0.1106], ["Ga", 0.0, 0.0, 0.1106], ["Ga", 0.1667, 0.3333, 0.1106], ["Ga", 0.3333, 0.6667, 0.1106], ["Ga", 0.3333, 0.1667, 0.1106], ["Ga", 0.5, 0.5, 0.1106], ["Ga", 0.6667, 0.8333, 0.1106], ["Ga", 0.5, 0.0, 0.1106], ["Ga", 0.6667, 0.3333, 0.1106], ["Ga", 0.8333, 0.6667, 0.1106], ["Ga", 0.8333, 0.1667, 0.1106], ["N", 0.1667, 0.6667, 0.1242], ["N", 0.3333, 1.0, 0.1242], ["N", 0.1667, 0.1667, 0.1242], ["N", 0.3333, 0.5, 0.1242], ["N", 0.5, 0.8333, 0.1242], ["N", 0.5, 0.3333, 0.1242], ["N", 0.6667, 0.6667, 0.1242], ["N", 0.8333, 1.0, 0.1242], ["N", 0.6667, 0.1667, 0.1242], ["N", 0.8333, 0.5, 0.1242], ["N", 0.0, 0.8333, 0.1242], ["N", 1.0, 0.3333, 0.1242], ["Ga", 0.1667, 0.6667, 0.1658], ["Ga", 0.3333, 1.0, 0.1658], ["Ga", 0.1667, 0.1667, 0.1658], ["Ga", 0.3333, 0.5, 0.1658], ["Ga", 0.5, 0.8333, 0.1658], ["Ga", 0.5, 0.3333, 0.1658], ["Ga", 0.6667, 0.6667, 0.1658], ["Ga", 0.8333, 1.0, 0.1658], ["Ga", 0.6667, 0.1667, 0.1658], ["Ga", 0.8333, 0.5, 0.1658], ["Ga", 0.0, 0.8333, 0.1658], ["Ga", 1.0, 0.3333, 0.1658], ["N", 0.0, 0.5, 0.1795], ["N", 0.1667, 0.8333, 0.1795], ["N", 0.0, 0.0, 0.1795], ["N", 0.1667, 0.3333, 0.1795], ["N", 0.3333, 0.6667, 0.1795], ["N", 0.3333, 0.1667, 0.1795], ["N", 0.5, 0.5, 0.1795], ["N", 0.6667, 0.8333, 0.1795], ["N", 0.5, 0.0, 0.1795], ["N", 0.6667, 0.3333, 0.1795], ["N", 0.8333, 0.6667, 0.1795], ["N", 0.8333, 0.1667, 0.1795], ["Ga", 0.0, 0.5, 0.2211], ["Ga", 0.1667, 0.8333, 0.2211], ["Ga", 0.0, 0.0, 0.2211], ["Ga", 0.1667, 0.3333, 0.2211], ["Ga", 0.3333, 0.6667, 0.2211], ["Ga", 0.3333, 0.1667, 0.2211], ["Ga", 0.5, 0.5, 0.2211], ["Ga", 0.6667, 0.8333, 0.2211], ["Ga", 0.5, 0.0, 0.2211], ["Ga", 0.6667, 0.3333, 0.2211], ["Ga", 0.8333, 0.6667, 0.2211], ["Ga", 0.8333, 0.1667, 0.2211], ["N", 0.1667, 0.6667, 0.2347], ["N", 0.3333, 1.0, 0.2347], ["N", 0.1667, 0.1667, 0.2347], ["N", 0.3333, 0.5, 0.2347], ["N", 0.5, 0.8333, 0.2347], ["N", 0.5, 0.3333, 0.2347], ["N", 0.6667, 0.6667, 0.2347], ["N", 0.8333, 1.0, 0.2347], ["N", 0.6667, 0.1667, 0.2347], ["N", 0.8333, 0.5, 0.2347], ["N", 0.0, 0.8333, 0.2347], ["N", 1.0, 0.3333, 0.2347], ["H", 0.3333, 1.0, 0.2564], ["H", 0.1667, 0.1667, 0.2564], ["H", 0.3333, 0.5, 0.2564], ["H", 0.5, 0.8333, 0.2564], ["H", 0.6667, 0.6667, 0.2564], ["H", 0.6667, 0.1667, 0.2564], ["H", 0.8333, 0.5, 0.2564], ["H", 0.0, 0.8333, 0.2564], ["H", 1.0, 0.3333, 0.2564], ["Al", 0.8227, 0.644, 0.8547], ["Al", 0.506, 0.7876, 0.9319], ["O", 0.9445, 0.8896, 0.7359], ["Al", 0.0959, 0.1356, 0.8107], ["O", 0.0254, 0.959, 0.7866], ["O", 0.5686, 0.9897, 0.6403], ["N", 0.3888, 0.3492, 0.9677], ["O", 0.8482, 0.0873, 0.7155], ["Al", 0.0467, 0.5539, 0.7063], ["O", 0.9337, 0.3993, 0.7824], ["Al", 0.5563, 0.1748, 0.8893], ["Al", 0.9885, 0.3704, 0.9424], ["Al", 0.1262, 0.9614, 0.7504], ["O", 0.1248, 0.3379, 0.9273], ["O", 0.4179, 0.6552, 0.7328], ["O", 0.6767, 0.5232, 0.9304], ["N", 0.9533, 0.7695, 0.9182], ["O", 0.6531, 0.3164, 0.9621], ["O", 0.1805, 0.1737, 0.8857], ["N", 0.7511, 0.1776, 0.8217], ["Al", 0.6731, 0.1741, 0.9482], ["Al", 0.191, 0.3643, 0.7007], ["Al", 0.9575, 0.0197, 0.7068], ["Al", 0.1025, 0.6418, 0.8419], ["O", 0.7217, 0.6833, 0.7841], ["O", 0.4536, 0.6351, 0.8009], ["O", 0.6527, 0.5614, 0.8712], ["N", 0.4216, 0.4386, 0.9122], ["Al", 0.995, 0.3546, 0.6519], ["Al", 0.2824, 0.1598, 0.7086], ["O", 0.973, 0.6693, 0.759], ["Al", 0.8414, 0.8427, 0.6491], ["Al", 0.8793, 0.4319, 0.8856], ["O", 0.3677, 0.6964, 0.6362], ["Be", 0.8179, 0.0424, 0.8276], ["O", 0.2024, 0.9642, 0.7118], ["Al", 0.5942, 0.5832, 0.9046], ["Al", 0.238, 0.56, 0.7501], ["Al", 0.3578, 0.2678, 0.899], ["Al", 0.3505, 0.8613, 0.8769], ["N", 0.293, 0.7352, 0.8475], ["Be", 0.4462, 0.4998, 0.6641], ["Al", 0.7018, 0.1724, 0.65], ["Be", 0.805, 0.1491, 0.8962], ["Be", 0.0953, 0.9048, 0.8106], ["O", 0.8438, 0.6896, 0.6363], ["O", 0.7638, 0.5182, 0.8283], ["Al", 0.9707, 0.6531, 0.6513], ["Al", 0.6757, 0.5111, 0.7967], ["Al", 0.2465, 0.0855, 0.8616], ["Al", 0.527, 0.3517, 0.9426], ["Al", 0.3766, 0.7847, 0.7143], ["Al", 0.5588, 0.6643, 0.7663], ["O", 0.6782, 0.1502, 0.9108], ["N", 0.1261, 0.1646, 0.6896], ["O", 0.2042, 0.9173, 0.9591], ["O", 0.4922, 0.0331, 0.8634], ["Al", 0.1653, 0.8433, 0.6832], ["O", 0.6707, 0.8862, 0.9561], ["O", 0.5177, 0.422, 0.8198], ["Al", 0.5909, 0.0198, 0.8347], ["Al", 0.7558, 0.2617, 0.7862], ["O", 0.0429, 0.4611, 0.8311], ["N", 0.8729, 0.0484, 0.9056], ["O", 0.5136, 0.6509, 0.674], ["O", 0.1656, 0.0403, 0.8293], ["O", 0.7956, 0.9614, 0.7997], ["O", 0.9017, 0.4586, 0.9238], ["O", 0.4606, 0.2371, 0.7317], ["O", 0.9891, 0.9987, 0.6353], ["N", 0.4011, 0.8635, 0.9147], ["O", 0.4104, 0.1546, 0.6833], ["Al", 0.1211, 0.7266, 0.7798], ["N", 0.4878, 0.9193, 0.7996], ["Al", 0.4617, 0.2599, 0.6513], ["N", 0.437, 0.1757, 0.9197], ["O", 0.1242, 0.3029, 0.6359], ["N", 0.9004, 0.419, 0.7244], ["O", 0.8455, 0.2693, 0.6746], ["O", 0.5116, 0.0343, 0.962], ["Al", 0.3189, 0.4487, 0.9418], ["O", 0.3769, 0.4163, 0.6933], ["O", 0.1977, 0.668, 0.7284], ["O", 0.7069, 0.122, 0.7616], ["Al", 0.6577, 0.9674, 0.781], ["N", 0.3992, 0.6316, 0.9563], ["O", 0.8843, 0.8225, 0.8649], ["O", 0.4373, 0.9454, 0.7366], ["N", 0.8465, 0.1907, 0.9581], ["O", 0.2846, 0.7792, 0.6808], ["O", 0.6872, 0.8336, 0.6365], ["Al", 0.3699, 0.9848, 0.9369], ["O", 0.1328, 0.8216, 0.6427], ["Al", 0.7716, 0.89, 0.8814], ["O", 0.2345, 0.9088, 0.7711], ["O", 0.9213, 0.6822, 0.9678], ["Al", 0.0235, 0.8568, 0.9503], ["Al", 0.256, 0.3125, 0.7596], ["Al", 0.8427, 0.021, 0.9446], ["Al", 0.8528, 0.7162, 0.711], ["Al", 0.8614, 0.5957, 0.9341], ["O", 0.648, 0.1313, 0.7078], ["O", 0.4238, 0.2393, 0.8651], ["N", 0.6149, 0.2662, 0.637], ["N", 0.9893, 0.6834, 0.6904], ["O", 0.8529, 0.2126, 0.6289], ["N", 0.1321, 0.4723, 0.6811], ["N", 0.9305, 0.2921, 0.8806], ["O", 0.9692, 0.9798, 0.9615], ["Al", 0.8785, 0.4859, 0.7568], ["Al", 0.9269, 0.2828, 0.8406], ["O", 0.9781, 0.1514, 0.8342], ["N", 0.2183, 0.3041, 0.798], ["N", 0.6691, 0.5845, 0.7213], ["Be", 0.3941, 0.9375, 0.7706], ["N", 0.6969, 0.3955, 0.7714], ["Al", 0.364, 0.7279, 0.8118], ["Al", 0.5103, 0.589, 0.7095], ["Be", 0.072, 0.4749, 0.7984], ["N", 0.9681, 0.6187, 0.8696], ["N", 0.4604, 0.4599, 0.7636], ["O", 0.0834, 0.4909, 0.9678], ["N", 0.2072, 0.622, 0.786], ["O", 0.4774, 0.4326, 0.6392], ["Al", 0.5792, 0.4124, 0.7439], ["Al", 0.0291, 0.7992, 0.8848], ["Al", 0.133, 0.1562, 0.65], ["O", 0.2883, 0.1643, 0.6355], ["O", 0.2038, 0.1444, 0.7445], ["Al", 0.3947, 0.4484, 0.8018], ["O", 0.21, 0.9245, 0.8777], ["Al", 0.8306, 0.2477, 0.7114], ["O", 0.7059, 0.9566, 0.8532], ["Al", 0.0448, 0.2159, 0.8967], ["Al", 0.4882, 0.112, 0.7149], ["Al", 0.5371, 0.8168, 0.6578], ["O", 0.6906, 0.3405, 0.8744], ["Al", 0.6616, 0.9805, 0.7246], ["O", 0.5471, 0.8709, 0.6954], ["Al", 0.5961, 0.4011, 0.8511], ["Al", 0.8322, 0.8647, 0.7727], ["N", 0.0301, 0.5335, 0.6369], ["N", 0.1748, 0.385, 0.7381], ["Al", 0.2133, 0.6244, 0.657], ["N", 0.6665, 0.8541, 0.7528], ["O", 0.0735, 0.7558, 0.8155], ["O", 0.8653, 0.8587, 0.6859], ["O", 0.6233, 0.7588, 0.9041]]}, "structure_after_r2scan": {"lattice_angstrom": [[9.567, 5.524, 0.0], [-9.567, 5.524, 0.0], [0.0, 0.0, 46.984]], "sites_fractional": [["Ga", 0.002, 0.5022, 0.5971], ["Ga", 0.165, 0.8328, 0.6015], ["Ga", 0.9961, 0.9964, 0.595], ["Ga", 0.1602, 0.3288, 0.5965], ["Ga", 0.337, 0.6685, 0.5967], ["Ga", 0.3263, 0.1617, 0.5964], ["Ga", 0.4952, 0.4867, 0.5999], ["Ga", 0.6662, 0.832, 0.5967], ["Ga", 0.5102, 0.0003, 0.6014], ["Ga", 0.6589, 0.3203, 0.5998], ["Ga", 0.8283, 0.6608, 0.5958], ["Ga", 0.8358, 0.1708, 0.5913], ["N", 0.1709, 0.6726, 0.5841], ["N", 0.335, 0.9953, 0.5872], ["N", 0.1617, 0.1631, 0.5825], ["N", 0.3329, 0.4963, 0.5854], ["N", 0.5023, 0.8338, 0.5838], ["N", 0.4954, 0.3268, 0.5834], ["N", 0.6597, 0.6592, 0.5847], ["N", 0.8313, 0.9968, 0.5824], ["N", 0.6615, 0.1603, 0.5818], ["N", 0.8277, 0.4934, 0.5845], ["N", 0.9999, 0.8296, 0.584], ["N", 0.0063, 0.3409, 0.5809], ["Ga", 0.1674, 0.6683, 0.5426], ["Ga", 0.3341, 0.9983, 0.5436], ["Ga", 0.1664, 0.1668, 0.5414], ["Ga", 0.3338, 0.4995, 0.5428], ["Ga", 0.5006, 0.8348, 0.5423], ["Ga", 0.5002, 0.3331, 0.5424], ["Ga", 0.6649, 0.665, 0.5424], ["Ga", 0.8328, 0.999, 0.5411], ["Ga", 0.6641, 0.1658, 0.5415], ["Ga", 0.8319, 0.4977, 0.5426], ["Ga", 0.0011, 0.8327, 0.5421], ["Ga", 0.0019, 0.3357, 0.5406], ["N", 0.0, 0.5, 0.5283], ["N", 0.1667, 0.8333, 0.5283], ["N", 0.0, 0.0, 0.5283], ["N", 0.1667, 0.3333, 0.5283], ["N", 0.3333, 0.6667, 0.5283], ["N", 0.3333, 0.1667, 0.5283], ["N", 0.5, 0.5, 0.5283], ["N", 0.6667, 0.8333, 0.5283], ["N", 0.5, 0.0, 0.5283], ["N", 0.6667, 0.3333, 0.5283], ["N", 0.8333, 0.6667, 0.5283], ["N", 0.8333, 0.1667, 0.5283], ["Ga", 0.0, 0.5, 0.4866], ["Ga", 0.1667, 0.8333, 0.4866], ["Ga", 0.0, 0.0, 0.4866], ["Ga", 0.1667, 0.3333, 0.4866], ["Ga", 0.3333, 0.6667, 0.4866], ["Ga", 0.3333, 0.1667, 0.4866], ["Ga", 0.5, 0.5, 0.4866], ["Ga", 0.6667, 0.8333, 0.4866], ["Ga", 0.5, 0.0, 0.4866], ["Ga", 0.6667, 0.3333, 0.4866], ["Ga", 0.8333, 0.6667, 0.4866], ["Ga", 0.8333, 0.1667, 0.4866], ["N", 0.1667, 0.6667, 0.473], ["N", 0.3333, 1.0, 0.473], ["N", 0.1667, 0.1667, 0.473], ["N", 0.3333, 0.5, 0.473], ["N", 0.5, 0.8333, 0.473], ["N", 0.5, 0.3333, 0.473], ["N", 0.6667, 0.6667, 0.473], ["N", 0.8333, 1.0, 0.473], ["N", 0.6667, 0.1667, 0.473], ["N", 0.8333, 0.5, 0.473], ["N", 0.0, 0.8333, 0.473], ["N", 1.0, 0.3333, 0.473], ["Ga", 0.1667, 0.6667, 0.4313], ["Ga", 0.3333, 1.0, 0.4313], ["Ga", 0.1667, 0.1667, 0.4313], ["Ga", 0.3333, 0.5, 0.4313], ["Ga", 0.5, 0.8333, 0.4313], ["Ga", 0.5, 0.3333, 0.4313], ["Ga", 0.6667, 0.6667, 0.4313], ["Ga", 0.8333, 1.0, 0.4313], ["Ga", 0.6667, 0.1667, 0.4313], ["Ga", 0.8333, 0.5, 0.4313], ["Ga", 0.0, 0.8333, 0.4313], ["Ga", 1.0, 0.3333, 0.4313], ["N", 0.0, 0.5, 0.4177], ["N", 0.1667, 0.8333, 0.4177], ["N", 0.0, 0.0, 0.4177], ["N", 0.1667, 0.3333, 0.4177], ["N", 0.3333, 0.6667, 0.4177], ["N", 0.3333, 0.1667, 0.4177], ["N", 0.5, 0.5, 0.4177], ["N", 0.6667, 0.8333, 0.4177], ["N", 0.5, 0.0, 0.4177], ["N", 0.6667, 0.3333, 0.4177], ["N", 0.8333, 0.6667, 0.4177], ["N", 0.8333, 0.1667, 0.4177], ["Ga", 0.0, 0.5, 0.3761], ["Ga", 0.1667, 0.8333, 0.3761], ["Ga", 0.0, 0.0, 0.3761], ["Ga", 0.1667, 0.3333, 0.3761], ["Ga", 0.3333, 0.6667, 0.3761], ["Ga", 0.3333, 0.1667, 0.3761], ["Ga", 0.5, 0.5, 0.3761], ["Ga", 0.6667, 0.8333, 0.3761], ["Ga", 0.5, 0.0, 0.3761], ["Ga", 0.6667, 0.3333, 0.3761], ["Ga", 0.8333, 0.6667, 0.3761], ["Ga", 0.8333, 0.1667, 0.3761], ["N", 0.1667, 0.6667, 0.3624], ["N", 0.3333, 1.0, 0.3624], ["N", 0.1667, 0.1667, 0.3624], ["N", 0.3333, 0.5, 0.3624], ["N", 0.5, 0.8333, 0.3624], ["N", 0.5, 0.3333, 0.3624], ["N", 0.6667, 0.6667, 0.3624], ["N", 0.8333, 1.0, 0.3624], ["N", 0.6667, 0.1667, 0.3624], ["N", 0.8333, 0.5, 0.3624], ["N", 0.0, 0.8333, 0.3624], ["N", 1.0, 0.3333, 0.3624], ["H", 0.3333, 1.0, 0.3407], ["H", 0.1667, 0.1667, 0.3407], ["H", 0.3333, 0.5, 0.3407], ["H", 0.5, 0.8333, 0.3407], ["H", 0.6667, 0.6667, 0.3407], ["H", 0.6667, 0.1667, 0.3407], ["H", 0.8333, 0.5, 0.3407], ["H", 0.0, 0.8333, 0.3407], ["H", 1.0, 0.3333, 0.3407], ["Ga", 0.0105, 0.5072, 0.0006], ["Ga", 0.1774, 0.8478, 0.9995], ["Ga", 0.9952, 0.0005, 0.0014], ["Ga", 0.1633, 0.3389, 0.0061], ["Ga", 0.3368, 0.6591, 0.9926], ["Ga", 0.3415, 0.1956, 0.9984], ["Ga", 0.4869, 0.4891, 0.9975], ["Ga", 0.6604, 0.8348, 0.9961], ["Ga", 0.4993, 0.0037, 0.0013], ["Ga", 0.6675, 0.333, 0.002], ["Ga", 0.8383, 0.6659, 0.0023], ["Ga", 0.8366, 0.1719, 0.9993], ["N", 0.1788, 0.6797, 0.0116], ["N", 0.338, 0.018, 0.0128], ["N", 0.1631, 0.1687, 0.0131], ["N", 0.3318, 0.5022, 0.0145], ["N", 0.496, 0.8319, 0.0116], ["N", 0.5102, 0.3412, 0.0163], ["N", 0.6637, 0.6655, 0.0097], ["N", 0.8279, 0.9992, 0.0129], ["N", 0.6695, 0.1669, 0.0141], ["N", 0.838, 0.4978, 0.0141], ["N", 0.0056, 0.8399, 0.0143], ["N", 0.9961, 0.3326, 0.0161], ["Ga", 0.1704, 0.6695, 0.0538], ["Ga", 0.3342, 0.0031, 0.0546], ["Ga", 0.1668, 0.166, 0.0556], ["Ga", 0.3348, 0.5025, 0.0556], ["Ga", 0.4988, 0.8319, 0.0537], ["Ga", 0.5013, 0.3342, 0.0562], ["Ga", 0.665, 0.6664, 0.0536], ["Ga", 0.8313, 0.9996, 0.0547], ["Ga", 0.6672, 0.1667, 0.0554], ["Ga", 0.8339, 0.4988, 0.0555], ["Ga", 0.0018, 0.8345, 0.0556], ["Ga", 0.9981, 0.3327, 0.0567], ["N", 0.0, 0.5, 0.0689], ["N", 0.1667, 0.8333, 0.0689], ["N", 0.0, 0.0, 0.0689], ["N", 0.1667, 0.3333, 0.0689], ["N", 0.3333, 0.6667, 0.0689], ["N", 0.3333, 0.1667, 0.0689], ["N", 0.5, 0.5, 0.0689], ["N", 0.6667, 0.8333, 0.0689], ["N", 0.5, 0.0, 0.0689], ["N", 0.6667, 0.3333, 0.0689], ["N", 0.8333, 0.6667, 0.0689], ["N", 0.8333, 0.1667, 0.0689], ["Ga", 0.0, 0.5, 0.1106], ["Ga", 0.1667, 0.8333, 0.1106], ["Ga", 0.0, 0.0, 0.1106], ["Ga", 0.1667, 0.3333, 0.1106], ["Ga", 0.3333, 0.6667, 0.1106], ["Ga", 0.3333, 0.1667, 0.1106], ["Ga", 0.5, 0.5, 0.1106], ["Ga", 0.6667, 0.8333, 0.1106], ["Ga", 0.5, 0.0, 0.1106], ["Ga", 0.6667, 0.3333, 0.1106], ["Ga", 0.8333, 0.6667, 0.1106], ["Ga", 0.8333, 0.1667, 0.1106], ["N", 0.1667, 0.6667, 0.1242], ["N", 0.3333, 1.0, 0.1242], ["N", 0.1667, 0.1667, 0.1242], ["N", 0.3333, 0.5, 0.1242], ["N", 0.5, 0.8333, 0.1242], ["N", 0.5, 0.3333, 0.1242], ["N", 0.6667, 0.6667, 0.1242], ["N", 0.8333, 1.0, 0.1242], ["N", 0.6667, 0.1667, 0.1242], ["N", 0.8333, 0.5, 0.1242], ["N", 0.0, 0.8333, 0.1242], ["N", 1.0, 0.3333, 0.1242], ["Ga", 0.1667, 0.6667, 0.1658], ["Ga", 0.3333, 1.0, 0.1658], ["Ga", 0.1667, 0.1667, 0.1658], ["Ga", 0.3333, 0.5, 0.1658], ["Ga", 0.5, 0.8333, 0.1658], ["Ga", 0.5, 0.3333, 0.1658], ["Ga", 0.6667, 0.6667, 0.1658], ["Ga", 0.8333, 1.0, 0.1658], ["Ga", 0.6667, 0.1667, 0.1658], ["Ga", 0.8333, 0.5, 0.1658], ["Ga", 0.0, 0.8333, 0.1658], ["Ga", 1.0, 0.3333, 0.1658], ["N", 0.0, 0.5, 0.1795], ["N", 0.1667, 0.8333, 0.1795], ["N", 0.0, 0.0, 0.1795], ["N", 0.1667, 0.3333, 0.1795], ["N", 0.3333, 0.6667, 0.1795], ["N", 0.3333, 0.1667, 0.1795], ["N", 0.5, 0.5, 0.1795], ["N", 0.6667, 0.8333, 0.1795], ["N", 0.5, 0.0, 0.1795], ["N", 0.6667, 0.3333, 0.1795], ["N", 0.8333, 0.6667, 0.1795], ["N", 0.8333, 0.1667, 0.1795], ["Ga", 0.0, 0.5, 0.2211], ["Ga", 0.1667, 0.8333, 0.2211], ["Ga", 0.0, 0.0, 0.2211], ["Ga", 0.1667, 0.3333, 0.2211], ["Ga", 0.3333, 0.6667, 0.2211], ["Ga", 0.3333, 0.1667, 0.2211], ["Ga", 0.5, 0.5, 0.2211], ["Ga", 0.6667, 0.8333, 0.2211], ["Ga", 0.5, 0.0, 0.2211], ["Ga", 0.6667, 0.3333, 0.2211], ["Ga", 0.8333, 0.6667, 0.2211], ["Ga", 0.8333, 0.1667, 0.2211], ["N", 0.1667, 0.6667, 0.2347], ["N", 0.3333, 1.0, 0.2347], ["N", 0.1667, 0.1667, 0.2347], ["N", 0.3333, 0.5, 0.2347], ["N", 0.5, 0.8333, 0.2347], ["N", 0.5, 0.3333, 0.2347], ["N", 0.6667, 0.6667, 0.2347], ["N", 0.8333, 1.0, 0.2347], ["N", 0.6667, 0.1667, 0.2347], ["N", 0.8333, 0.5, 0.2347], ["N", 0.0, 0.8333, 0.2347], ["N", 1.0, 0.3333, 0.2347], ["H", 0.3333, 1.0, 0.2564], ["H", 0.1667, 0.1667, 0.2564], ["H", 0.3333, 0.5, 0.2564], ["H", 0.5, 0.8333, 0.2564], ["H", 0.6667, 0.6667, 0.2564], ["H", 0.6667, 0.1667, 0.2564], ["H", 0.8333, 0.5, 0.2564], ["H", 0.0, 0.8333, 0.2564], ["H", 1.0, 0.3333, 0.2564], ["Al", 0.8137, 0.6303, 0.854], ["Al", 0.4999, 0.7777, 0.9315], ["O", 0.9351, 0.8749, 0.7359], ["Al", 0.0853, 0.1194, 0.8104], ["O", 0.0158, 0.9432, 0.7865], ["O", 0.5668, 0.9836, 0.6401], ["N", 0.3842, 0.3428, 0.968], ["O", 0.8408, 0.0747, 0.7167], ["Al", 0.0386, 0.5423, 0.7063], ["O", 0.9228, 0.3805, 0.7812], ["Al", 0.5474, 0.1615, 0.8888], ["Al", 0.9837, 0.3619, 0.9416], ["Al", 0.1171, 0.9468, 0.7505], ["O", 0.1195, 0.3282, 0.9268], ["O", 0.4103, 0.6422, 0.7326], ["O", 0.6721, 0.515, 0.9304], ["N", 0.947, 0.7617, 0.9178], ["O", 0.6449, 0.3072, 0.962], ["O", 0.1732, 0.1619, 0.8854], ["N", 0.7408, 0.1625, 0.8214], ["Al", 0.667, 0.1667, 0.9477], ["Al", 0.1843, 0.3533, 0.7007], ["Al", 0.95, 0.0083, 0.7074], ["Al", 0.0921, 0.6266, 0.8417], ["O", 0.7116, 0.6667, 0.7838], ["O", 0.4428, 0.6189, 0.801], ["O", 0.6445, 0.547, 0.871], ["N", 0.4172, 0.4243, 0.9125], ["Al", 0.9897, 0.3467, 0.6518], ["Al", 0.2733, 0.1454, 0.7089], ["O", 0.9621, 0.6521, 0.7588], ["Al", 0.8369, 0.8355, 0.6495], ["Al", 0.8707, 0.4193, 0.8852], ["O", 0.3636, 0.6897, 0.6363], ["Be", 0.8085, 0.0242, 0.8276], ["O", 0.1931, 0.9508, 0.7122], ["Al", 0.5885, 0.572, 0.9043], ["Al", 0.2304, 0.547, 0.7499], ["Al", 0.3502, 0.2539, 0.8986], ["Al", 0.3406, 0.8466, 0.8768], ["N", 0.282, 0.7187, 0.8478], ["Be", 0.4413, 0.4924, 0.6638], ["Al", 0.6975, 0.1659, 0.6501], ["Be", 0.7969, 0.1375, 0.8958], ["Be", 0.0853, 0.8895, 0.8104], ["O", 0.8405, 0.684, 0.6361], ["O", 0.7552, 0.503, 0.828], ["Al", 0.967, 0.6473, 0.6512], ["Al", 0.667, 0.4951, 0.7963], ["Al", 0.2375, 0.0714, 0.8612], ["Al", 0.5195, 0.3441, 0.9418], ["Al", 0.37, 0.7731, 0.7144], ["Al", 0.548, 0.6488, 0.7665], ["O", 0.6711, 0.1398, 0.9106], ["N", 0.1192, 0.1533, 0.6898], ["O", 0.1997, 0.909, 0.9591], ["O", 0.4836, 0.0182, 0.8634], ["Al", 0.1601, 0.834, 0.6832], ["O", 0.6662, 0.8777, 0.9561], ["O", 0.5087, 0.4063, 0.8195], ["Al", 0.581, 0.005, 0.8345], ["Al", 0.7445, 0.2442, 0.7857], ["O", 0.0304, 0.4459, 0.8305], ["N", 0.8663, 0.0377, 0.9052], ["O", 0.5091, 0.6432, 0.6739], ["O", 0.156, 0.0251, 0.8291], ["O", 0.7867, 0.9446, 0.7998], ["O", 0.8954, 0.4488, 0.9236], ["O", 0.4504, 0.224, 0.731], ["O", 0.9835, 0.9916, 0.6353], ["N", 0.3939, 0.8515, 0.9146], ["O", 0.4, 0.1387, 0.6829], ["Al", 0.1098, 0.7103, 0.7797], ["N", 0.4768, 0.9031, 0.7998], ["Al", 0.4552, 0.2516, 0.652], ["N", 0.4304, 0.1643, 0.9197], ["O", 0.1154, 0.2921, 0.6356], ["N", 0.8881, 0.4068, 0.7229], ["O", 0.8441, 0.2446, 0.6746], ["O", 0.5069, 0.0259, 0.962], ["Al", 0.3132, 0.4392, 0.9413], ["O", 0.37, 0.4069, 0.6925], ["O", 0.1904, 0.6548, 0.7282], ["O", 0.6936, 0.1016, 0.7615], ["Al", 0.6471, 0.949, 0.7815], ["N", 0.3952, 0.6227, 0.9562], ["O", 0.8755, 0.8087, 0.8644], ["O", 0.4291, 0.9333, 0.7367], ["N", 0.8413, 0.1826, 0.9578], ["O", 0.2792, 0.77, 0.6809], ["O", 0.6836, 0.8278, 0.6366], ["Al", 0.365, 0.9744, 0.9365], ["O", 0.1284, 0.8163, 0.6427], ["Al", 0.7649, 0.8782, 0.8813], ["O", 0.2243, 0.893, 0.7712], ["O", 0.9173, 0.6748, 0.9675], ["Al", 0.0189, 0.8486, 0.9497], ["Al", 0.2455, 0.2976, 0.7596], ["Al", 0.8371, 0.0121, 0.9441], ["Al", 0.845, 0.7034, 0.7109], ["Al", 0.8568, 0.5879, 0.9336], ["O", 0.641, 0.1222, 0.7079], ["O", 0.4154, 0.224, 0.8649], ["N", 0.6083, 0.2583, 0.6373], ["N", 0.984, 0.6743, 0.6903], ["O", 0.8466, 0.2217, 0.6274], ["N", 0.1263, 0.4626, 0.6809], ["N", 0.9233, 0.2802, 0.8804], ["O", 0.9649, 0.9722, 0.9613], ["Al", 0.8667, 0.4689, 0.7561], ["Al", 0.9163, 0.2672, 0.8402], ["O", 0.968, 0.1356, 0.8342], ["N", 0.2088, 0.2882, 0.7979], ["N", 0.6612, 0.5687, 0.7203], ["Be", 0.3842, 0.9223, 0.7707], ["N", 0.6855, 0.3774, 0.7711], ["Al", 0.3527, 0.7113, 0.8121], ["Al", 0.5049, 0.5782, 0.7093], ["Be", 0.0598, 0.4588, 0.7977], ["N", 0.9584, 0.6057, 0.8696], ["N", 0.4504, 0.4452, 0.7634], ["O", 0.0786, 0.4797, 0.9676], ["N", 0.197, 0.607, 0.7859], ["O", 0.4729, 0.4261, 0.6389], ["Al", 0.5697, 0.3986, 0.7434], ["Al", 0.0197, 0.7866, 0.8842], ["Al", 0.1273, 0.1481, 0.6504], ["O", 0.2833, 0.1592, 0.6355], ["O", 0.194, 0.1295, 0.7447], ["Al", 0.3853, 0.4323, 0.8015], ["O", 0.2011, 0.9111, 0.8776], ["Al", 0.8242, 0.234, 0.7113], ["O", 0.6968, 0.942, 0.8533], ["Al", 0.0378, 0.2051, 0.896], ["Al", 0.4798, 0.099, 0.7146], ["Al", 0.533, 0.8094, 0.6583], ["O", 0.6823, 0.3268, 0.8742], ["Al", 0.6539, 0.9708, 0.7259], ["O", 0.5414, 0.8622, 0.6958], ["Al", 0.5888, 0.3873, 0.8506], ["Al", 0.8215, 0.8482, 0.7725], ["N", 0.0274, 0.5281, 0.6371], ["N", 0.166, 0.3716, 0.738], ["Al", 0.2093, 0.6157, 0.6573], ["N", 0.657, 0.8383, 0.7531], ["O", 0.0628, 0.7401, 0.8154], ["O", 0.8587, 0.8485, 0.6861], ["O", 0.6162, 0.7469, 0.9041]]}, "definitions": "The barrier for holes is the channel's valence edge less the insulator's, and that for electrons is the insulator's conduction edge less the channel's. By our own rule, the glass's valence edge passes over one filled level for every 20 anions, which in oxides usually puts it 0.2 to 0.7 eV under the highest, and with nitrogen can put it further. Its conduction edge passes over up to as many empty levels that are spread over fewer than ten atoms.", "run_times": ["r²SCAN and HSE06 on the channel's crystal (4 atoms): 11 s on 16 vCPUs (Intel Xeon).", "melt, quench and vibrations of the glass with PET-MAD, 6 runs (131 atoms): 2,714 to 2,828 s each on 4 vCPUs (AMD EPYC).", "r²SCAN relaxation of the glass in the DFT code, 6 runs (131 atoms): 137 to 775 s each on 16 vCPUs (Intel Xeon).", "levels of the glass in the DFT code, once with HSE06 and twice with dielectric-dependent PBE0, 6 runs (131 atoms): 195 to 457 s each on 16 vCPUs (Intel Xeon).", "melt and quench of the insulator on the channel with PET-MAD, 10 runs (316 atoms): 913 to 2,798 s each on 16 vCPUs (AMD EPYC, Intel Xeon).", "r²SCAN relaxation of the stack in the DFT code, 10 runs (406 atoms): 286 to 985 s each on 16 vCPUs (Intel Xeon)."]}